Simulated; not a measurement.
{"formula": "NaAlO2", "space_group": "Pna2_1", "property": "phonon spectrum", "method": {"name": "harmonic phonons by finite displacements in r²SCAN", "program": "The DFT code for the forces and phonopy 4.13 for the interpolation, with our own scripts for the force constants and sums", "known_error": "In our tests of r²SCAN on insulators without moments, the highest optical frequency at Γ, without any longitudinal shift, was typically 1.3% from the measured one (91 crystals) and the entropy at 298 K 1.2% (62), with nine in ten within about 6 and 4%, but one soft polar mode was 30% too low."}, "notes": ["The force constants are from frozen waves at 12 distinct wavevectors, on a superlattice that is at least 10 Å across.", "The LO–TO splitting is from Born charges and ε∞ found by perturbation theory with r²SCAN.", "The optical frequencies at Γ are without the shift of the longitudinal modes.", "The sums over the modes are given whether or not the crystal survives to each temperature, and leave out anharmonicity and thermal expansion.", "An instability between the calculated wavevectors could be missed, as could a weak one to a uniform strain.", "The Debye temperature is that of a Debye spectrum with the same mean frequency, and can lie far from the usual one, which rests on the sound waves.", "The dispersion's lines are in the reciprocal axes of the conventional cell, and run from Γ up to the wave that doubles the primitive cell. A point with * is interpolated, which is least sure for the lowest branches, and can make a real mode imaginary. At ζ = 0 the longitudinal modes have their shift for that direction.", "Wavevectors q are in the reciprocal axes of the conventional cell.", "The remaining notes are on the crystal's structure and ground state.", "The gap in r²SCAN is typically 20 to 30% too narrow, by our tests."], "structure": {"cell": {"a": 5.388, "b": 7.007, "c": 5.202}, "sites": [["Na", "4a", 0.0674, 0.1227, 0], ["Al", "4a", 0.0621, 0.6259, 0.0174], ["O", "4a", 0.0333, 0.5785, 0.3487], ["O", "4a", 0.1229, 0.1728, 0.4454]], "relaxed_in": "r²SCAN", "starting_structure": "a calculated one from the Materials Project"}, "values": {"has_imaginary_modes": false, "highest_frequency_cm-1": 922, "optical_frequencies_at_gamma_cm-1": [128, 139, 145, 159, 186, 191, 191, 198, 200, 202, 222, 233, 248, 251, 252, 268, 268, 290, 293, 299, 326, 336, 369, 373, 417, 420, 435, 440, 450, 456, 513, 553, 619, 622, 637, 648, 663, 790, 794, 798, 817, 820, 825, 852, 876], "highest_longitudinal_frequency_at_gamma_cm-1": 922, "frequencies_at_zone_boundary_cm-1": {"q = (0, 1/2, 1/2)": [82, 82, 104, 104, 153, 153, 164, 164, 179, 179, 204, 204, 228, 228, 241, 241, 256, 256, 262, 262, 297, 297, 328, 328, 346, 346, 378, 378, 409, 409, 440, 440, 482, 482, 611, 611, 631, 631, 681, 681, 792, 792, 807, 807, 858, 858, 882, 882], "q = (1/2, 1/2, 0)": [89, 89, 101, 101, 154, 154, 163, 163, 199, 199, 201, 201, 233, 233, 240, 240, 263, 263, 281, 281, 282, 282, 311, 311, 336, 336, 399, 399, 409, 409, 441, 441, 477, 477, 606, 606, 634, 634, 660, 660, 799, 799, 817, 817, 861, 861, 872, 872], "q = (1/2, 0, 0)": [92, 92, 106, 106, 147, 147, 155, 155, 181, 181, 202, 202, 223, 223, 239, 239, 244, 244, 274, 274, 312, 312, 318, 318, 349, 349, 390, 390, 417, 417, 439, 439, 491, 491, 589, 589, 644, 644, 658, 658, 797, 797, 818, 818, 852, 852, 882, 882], "q = (0, 0, 1/2)": [96, 96, 106, 106, 140, 140, 140, 140, 189, 189, 197, 197, 223, 223, 240, 240, 252, 252, 269, 269, 295, 295, 321, 321, 361, 361, 383, 383, 403, 403, 442, 442, 497, 497, 596, 596, 639, 639, 685, 685, 792, 792, 803, 803, 848, 848, 892, 892], "q = (1/2, 0, 1/2)": [98, 98, 98, 98, 161, 161, 161, 161, 191, 191, 191, 191, 225, 225, 225, 225, 273, 273, 273, 273, 311, 311, 311, 311, 348, 348, 348, 348, 414, 414, 414, 414, 554, 554, 554, 554, 670, 670, 670, 670, 801, 801, 801, 801, 874, 874, 874, 874], "q = (0, 1/2, 0)": [110, 110, 111, 111, 153, 153, 173, 173, 177, 177, 207, 207, 213, 213, 230, 230, 244, 244, 251, 251, 285, 285, 337, 337, 356, 356, 373, 373, 441, 441, 446, 446, 492, 492, 590, 590, 628, 628, 671, 671, 792, 792, 818, 818, 833, 833, 899, 899], "q = (1/2, 1/2, 1/2)": [117, 117, 118, 118, 147, 147, 161, 161, 198, 198, 200, 200, 224, 224, 232, 232, 249, 249, 259, 259, 313, 313, 320, 320, 357, 357, 361, 361, 410, 410, 414, 414, 528, 528, 548, 548, 675, 675, 687, 687, 797, 797, 805, 805, 868, 868, 874, 874]}, "dispersion_cm-1": {"(ζ, 0, 0)": {"ζ = 0": [0, 0, 0, 128, 139, 146, 159, 186, 191, 193, 198, 200, 202, 233, 248, 249, 251, 252, 267, 268, 293, 295, 299, 326, 336, 369, 378, 417, 420, 435, 440, 456, 491, 513, 568, 619, 622, 637, 648, 663, 790, 798, 817, 820, 825, 852, 863, 922], "ζ = 1/4*": [54, 71, 90, 138, 144, 151, 158, 160, 171, 183, 189, 200, 209, 230, 233, 248, 248, 263, 268, 273, 287, 317, 321, 321, 325, 361, 393, 411, 411, 430, 440, 443, 491, 497, 572, 612, 632, 639, 657, 661, 793, 799, 817, 819, 837, 855, 860, 911], "ζ = 1/2": [92, 92, 106, 106, 147, 147, 155, 155, 181, 181, 202, 202, 223, 223, 239, 239, 244, 244, 274, 274, 312, 312, 318, 318, 349, 349, 390, 390, 417, 417, 439, 439, 491, 491, 589, 589, 644, 644, 658, 658, 797, 797, 818, 818, 852, 852, 882, 882]}, "(0, ζ, 0)": {"ζ = 0": [0, 0, 0, 128, 139, 145, 159, 186, 191, 191, 198, 201, 202, 222, 233, 248, 252, 256, 268, 286, 290, 293, 299, 333, 336, 369, 373, 420, 426, 435, 440, 450, 467, 513, 553, 619, 623, 648, 663, 669, 790, 794, 816, 817, 820, 852, 876, 915], "ζ = 1/4*": [57, 58, 86, 140, 146, 156, 160, 168, 181, 188, 190, 209, 216, 227, 231, 238, 244, 254, 255, 268, 279, 299, 326, 327, 343, 364, 367, 403, 433, 439, 441, 449, 476, 505, 566, 610, 624, 639, 668, 670, 791, 793, 817, 819, 822, 845, 884, 910], "ζ = 1/2": [110, 110, 111, 111, 153, 153, 173, 173, 177, 177, 207, 207, 213, 213, 230, 230, 244, 244, 251, 251, 285, 285, 337, 337, 356, 356, 373, 373, 441, 441, 446, 446, 492, 492, 590, 590, 628, 628, 671, 671, 792, 792, 818, 818, 833, 833, 899, 899]}, "(0, 0, ζ)": {"ζ = 0": [0, 0, 0, 128, 140, 145, 159, 188, 191, 191, 198, 200, 222, 233, 237, 251, 252, 254, 267, 268, 290, 293, 300, 326, 337, 369, 373, 417, 430, 440, 450, 456, 461, 513, 553, 622, 637, 648, 651, 663, 792, 794, 798, 817, 825, 852, 876, 922], "ζ = 1/4": [55, 75, 108, 113, 136, 150, 151, 163, 168, 185, 195, 204, 207, 225, 243, 249, 254, 259, 266, 275, 292, 293, 301, 334, 358, 369, 373, 390, 413, 433, 435, 452, 478, 525, 548, 619, 637, 645, 663, 682, 792, 793, 799, 811, 832, 855, 877, 913], "ζ = 1/2": [96, 96, 106, 106, 140, 140, 140, 140, 189, 189, 197, 197, 223, 223, 240, 240, 252, 252, 269, 269, 295, 295, 321, 321, 361, 361, 383, 383, 403, 403, 442, 442, 497, 497, 596, 596, 639, 639, 685, 685, 792, 792, 803, 803, 848, 848, 892, 892]}}, "density_of_states": {"bin_width_cm-1": 50, "percent_of_modes": [0, 3, 8, 11, 12, 10, 7, 6, 8, 2, 2, 3, 4, 5, 0, 4, 6, 6, 1]}, "mean_frequency_cm-1": 409, "mean_frequency_by_element_cm-1": {"Na": 206, "Al": 486, "O": 473}, "debye_temperature_of_the_mean_frequency_K": 785, "widest_gap_cm-1": 94, "branch_groups": [{"branches": 40, "range_cm-1": [0, 696], "kinetic_energy_percent": {"O": 45, "Na": 30, "Al": 25}}, {"branches": 8, "range_cm-1": [790, 922], "kinetic_energy_percent": {"O": 75, "Al": 24}}], "zero_point_energy_meV_per_atom": 76.1, "vibrational_free_energy_meV_per_atom": {"50 K": 76, "100 K": 75, "200 K": 67, "298 K": 53, "600 K": -25, "1000 K": -183}, "vibrational_entropy_J_per_K_mol_atoms": {"50 K": 0.8, "100 K": 3.7, "200 K": 10.9, "298 K": 17.3, "600 K": 31.6, "1000 K": 43.6}, "isochoric_heat_capacity_J_per_K_mol_atoms": {"50 K": 2.1, "100 K": 7.0, "200 K": 13.9, "298 K": 17.9, "600 K": 22.6, "1000 K": 24.0}, "isochoric_specific_heat_at_298_K_J_per_g_K": 0.873, "mean_on_site_force_constant_N_per_m": {"Na": 64, "Al": 465, "O": 270}, "rms_displacement_along_one_axis_at_298_K_Å": {"Na": 0.109, "Al": 0.071, "O": 0.09}, "rms_displacement_along_one_axis_at_0_K_Å": {"Na": 0.064, "Al": 0.044, "O": 0.057}, "rms_displacement_by_axis_at_298_K_Å": {"Na": {"a": 0.112, "b": 0.098, "c": 0.116}, "Al": {"a": 0.072, "b": 0.069, "c": 0.072}, "O": {"a": 0.093, "b": 0.084, "c": 0.092}}}, "measured": ["Measured: heat capacity 73.3 J/(mol K), or 18.32 J/(K·mol of atoms) (298 K).", "Measured: heat capacity 17.52 cal/(mol K), or 18.33 J/(K·mol of atoms) (298 K).", "Measured: heat capacity 73.34 J/(mol K) (298 K).", "Measured: standard entropy 70.7 J/(mol K), or 17.7 J/(K·mol of atoms) (298 K).", "Measured: standard entropy 70.291 J/(mol K) (298 K).", "Measured: standard entropy 70.291 J/(mol K), or 17.573 J/(K·mol of atoms) (298 K)."], "ground_state": {"method": "r²SCAN", "program": "dft", "energy_above_hull_meV_per_atom": 0, "magnetic_order": "none"}, "notes_on_the_results": {"notes": ["The zone's boundary is listed only where a wave doubles the cell. The softest mode there has 47% of its kinetic energy on O, 42% on Na and 11% on Al."]}, "run_times": {"this_property": ["r²SCAN single point, 25 runs (16 atoms, 64 k-points): 11 to 14 s each on 4 vCPUs (AMD EPYC), summing to 5.3 min.", "r²SCAN single point, 132 runs: from 5 s (32 atoms, 32 k-points) to 32 s (64 atoms, 16 k-points) on 16 vCPUs, summing to 28 min.", "r²SCAN DFPT permittivity and Born charges with their ground state (16 atoms, 54 k-points, further k-points of its own for the field's response): 12 s on 16 vCPUs (AMD EPYC).", "phonopy, phonon spectrum and thermal properties from given force constants (16 atoms): 5 s on 4 vCPUs (AMD EPYC).", "phonopy, phonon density of states from given force constants (16 atoms): 3 s on 4 vCPUs (AMD EPYC).", "phonopy, phonon dispersion from given force constants (16 atoms): 3 s on 4 vCPUs (AMD EPYC).", "Together these used 7.9 vCPU-hours."]}}